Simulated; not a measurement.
{"formula": "Sr2CoZrO6", "space_group": "Fm-3m", "property": "magnetic ordering temperature, exchange couplings and magnons", "method": {"name": "r²SCAN+U (U = 2.3 eV on Co) fit to collinear orders' energies, with a classical Monte Carlo", "program": "The DFT code and UppASD 6.0.2", "known_error": "On oxides and fluorides with a U it was mostly too low, and came within a quarter of the measured ordering temperature for 7 of 9 in our first test but only 1 of 11 in a second, where it gave 0.1 to 2 times the measured one, and it was far too high for a ferromagnetic iodide."}, "notes": ["The couplings are from the energies of collinear orders, with the relaxed crystal held. 14 runs were made, in cells of up to 40 atoms. The k-meshes have 72 to 108 points.", "The magnons are from linear spin-wave theory without anisotropy.", "The Curie–Weiss temperature is much rougher than an ordering temperature, and can have the wrong sign where couplings compete.", "A coupling's neighbours are the number of such pairs that an atom of its first site has, on average.", "With the same couplings, quantum spins S would have mean-field and Curie–Weiss temperatures (S + 1)/S times as large as these classical ones.", "With a U the couplings and magnons may still be too strong. Classical spins order too low, which can hide that in the temperature.", "The remaining notes are on the crystal's structure and ground state.", "In our tests on oxides, the gap in r²SCAN with a U missed measured ones by 0.5 eV on average, and was about as often too wide as too narrow.", "r²SCAN+U can choose the wrong magnetic order, or give one to a crystal that really has none."], "values": {"neel_temperature_K": 5.3, "mean_field_temperature_K": 7.1, "curie_weiss_temperature_K": -11, "model_keeps_the_order": true, "magnon_bandwidth_meV": 4.7, "fastest_magnon_speed_km_per_s": 3.3, "slowest_magnon_speed_km_per_s": 2.4, "mean_spins_with_what_they_induce_μB": {"Co": 1.0}, "chief_couplings": [{"pair": "Co–Co", "distance_Å": 5.56, "neighbours": 6, "spins": "67% opposed", "J_meV": -0.18}, {"pair": "Co–Co", "distance_Å": 5.56, "neighbours": 6, "spins": "33% opposed", "J_meV": -0.05}, {"pair": "Co–Co", "distance_Å": 7.86, "neighbours": 6, "spins": "opposed", "J_meV": -0.26}]}, "structure": {"cell": {"a": 7.863}, "sites": [["Sr", "8c", 0.25, 0.25, 0.25], ["Co", "4a", 0, 0, 0], ["Zr", "4b", 0.5, 0.5, 0.5], ["O", "24e", 0.2381, 0, 0]], "relaxed_in": "r²SCAN+U (U = 2.3 eV on Co)", "starting_structure": "a calculated one from the Alexandria database"}, "ground_state": {"method": "r²SCAN+U", "program": "dft", "energy_above_hull_meV_per_atom": 33, "magnetic_order": "antiferromagnetic"}, "notes_on_the_results": {"notes": ["They are fitted to E = −Σ J e·e over pairs of unit vectors, so a positive J favours parallel spins. There are 3 couplings, out to 7.9 Å, which take in those of longer bonds. The fit misses the energies by 0.02 meV per spin, where those energies span 2.4 meV per spin. Its orbitals' filling has less symmetry than its atoms, so pairs that only the atoms' symmetry relates have couplings of their own, and the spins' order is given its best orientation to the orbitals. The model keeps that filling at every temperature.", "All of one atom's couplings add up to: Co +1.83 meV. In such a sum each counts as positive where it favours this order. In the model, parallel spins lie 2.4 meV per spin above this order, with the structure held.", "In the model this order is stable against every small turn, so no spiral, canting or other order lies lower."]}, "run_times": {"this_property": ["r²SCAN+U single point, 14 runs (spin-polarised): from 15 s (20 atoms, 108 k-points) to 95 s (40 atoms, 72 k-points) on 16 vCPUs (Intel Xeon), summing to 12 min.", "UppASD, classical Heisenberg Monte Carlo temperature scan with the model's ground state and spin waves (2 spins and 18 couplings per cell, supercells of some thousands of spins): 26 s on 16 vCPUs (AMD EPYC).", "Together these used 3.2 vCPU-hours."]}}